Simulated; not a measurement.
{"series": "Core levels of the products of the adsorption of the methylsilanes on Ir(111), with a quarter layer of O in fcc hollows (2×2)", "what_changes": "the number of methyl groups", "about": "These values are gathered from the members' own records, and the series may have further members that aren't given here. A pair of members is compared in the methods that have both. The methods disagree on it if two put it in opposite orders, each by more than any stated margin, and it's otherwise too close to tell if one is within that margin. Signs are counted likewise. A percentage is null where the mean size is within the margin. Agreement between methods doesn't show that they're right.", "quantities": [{"quantity": "Si 2p3/2 binding energy from the Fermi level, in eV", "methods_and_checks": ["Plane-wave PAW DFT in VASP 6.6.1, as the difference of total energies with and without a core hole, corrected on a surface for the hole's periodic images. Each functional takes the same structure, which r²SCAN+rVV10 in our DFT code relaxed, mostly from a learned potential's proposal. Each element's binding energies are tied to one measured line, so the functionals' agreement on their size shows little, and it's their changes between members that test them. The runs have a frozen core, and on our test molecules r²SCAN's 2p shifts of Al, Si, P and S were on average 6 to 7% larger than all-electron PySCF's, by up to 0.6 eV, and some metals' were off by as large a share or more. A small shift whose initial- and final-state parts nearly cancel can be off by a larger one. A member with unlike atoms of an element gives the sort that its note names. Unless the quantity names an element, that atom can be of another element from one member to the next, as the one that binds comes first. Outside metals each face has its own zero, its vacuum level, so a change of binding energy between faces includes that of their potentials, and spectra wouldn't show it as it stands. Members can differ in their site and coverage, and their own records have the known errors."], "members": [{"member": "SiH4", "note": "2p3/2 of Si in SiH2, bonded to 2 H, and to O and Ir of the surface; its sort is unchecked against measurements", "r²SCAN": 100.03, "RPBE": 100.07, "PBEsol": 100.04}, {"member": "SiHMe3", "note": "2p3/2 of Si in C3H9Si, bonded to 3 C, and to O of the surface; its sort is unchecked against measurements", "r²SCAN": 100.82, "RPBE": 100.84, "PBEsol": 100.72}], "agreement": {"margin": 0.1, "all methods": {"on_each_member's_sign": {"agree": 2, "disagree": 0}, "on_each_pair's_order": {"agree": 1, "disagree": 0}}, "RPBE against r²SCAN": {"on_each_member's_sign": {"agree": 2, "disagree": 0}, "on_each_pair's_order": {"agree": 1, "disagree": 0}, "mean_difference": 0.03, "mean_absolute_difference_as_percent_of_the_mean_size": 0.0, "mean_absolute_difference_in_changes_between_members_as_percent_of_their_mean_size": 2.5}, "PBEsol against r²SCAN": {"on_each_member's_sign": {"agree": 2, "disagree": 0}, "on_each_pair's_order": {"agree": 1, "disagree": 0}, "mean_difference": -0.045, "mean_absolute_difference_as_percent_of_the_mean_size": 0.1, "mean_absolute_difference_in_changes_between_members_as_percent_of_their_mean_size": 13.9}}}, {"quantity": "shift of the named atom's line from the free molecule's, in eV", "methods_and_checks": ["Plane-wave PAW DFT in VASP 6.6.1, as the difference of total energies with and without a core hole, corrected on a surface for the hole's periodic images. Each functional takes the same structure, which r²SCAN+rVV10 in our DFT code relaxed, mostly from a learned potential's proposal. Each element's binding energies are tied to one measured line, so the functionals' agreement on their size shows little, and it's their changes between members that test them. The runs have a frozen core, and on our test molecules r²SCAN's 2p shifts of Al, Si, P and S were on average 6 to 7% larger than all-electron PySCF's, by up to 0.6 eV, and some metals' were off by as large a share or more. A small shift whose initial- and final-state parts nearly cancel can be off by a larger one. A member with unlike atoms of an element gives the sort that its note names. Unless the quantity names an element, that atom can be of another element from one member to the next, as the one that binds comes first. Outside metals each face has its own zero, its vacuum level, so a change of binding energy between faces includes that of their potentials, and spectra wouldn't show it as it stands. Members can differ in their site and coverage, and their own records have the known errors."], "members": [{"member": "SiH4", "note": "2p3/2 of Si in SiH2, bonded to 2 H, and to O and Ir of the surface; counted from free SiH4's Si bonded to 4 H; its sort is unchecked against measurements", "r²SCAN": -1.36, "RPBE": -1.56, "PBEsol": -1.33}, {"member": "SiHMe3", "note": "2p3/2 of Si in C3H9Si, bonded to 3 C, and to O of the surface; counted from free SiHMe3's Si bonded to H and 3 C; its sort is unchecked against measurements", "r²SCAN": 0.56, "RPBE": 0.38, "PBEsol": 0.46}], "agreement": {"margin": 0.1, "all methods": {"on_each_member's_sign": {"agree": 2, "disagree": 0}, "on_each_pair's_order": {"agree": 1, "disagree": 0}}, "RPBE against r²SCAN": {"on_each_member's_sign": {"agree": 2, "disagree": 0}, "on_each_pair's_order": {"agree": 1, "disagree": 0}, "mean_difference": -0.19, "mean_absolute_difference_as_percent_of_the_mean_size": 19.8, "mean_absolute_difference_in_changes_between_members_as_percent_of_their_mean_size": 1.0}, "PBEsol against r²SCAN": {"on_each_member's_sign": {"agree": 2, "disagree": 0}, "on_each_pair's_order": {"agree": 1, "disagree": 0}, "mean_difference": -0.035, "mean_absolute_difference_as_percent_of_the_mean_size": 6.8, "mean_absolute_difference_in_changes_between_members_as_percent_of_their_mean_size": 6.8}}}]}